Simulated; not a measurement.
{"formula": "Ta3Ni20B6", "space_group": "Fm-3m", "property": "dilute substitutional solute", "of": {"solute": "Sc"}, "method": {"name": "r²SCAN supercell, relaxed in a fixed cell and corrected for its strain", "program": "dft", "known_error": "In pure non-magnetic metals, plain r²SCAN missed 22 measured heats of solution by 0.13 eV on average and up to 0.5, 32 changes of volume by 0.6 Å³ and up to 3.8, with transition metals' the worst, and 18 bindings with a vacancy by 0.07 eV and up to 0.2, and all three heats at saturation were 0.3 to 0.7 eV too high; no compound was checked."}, "notes": ["One atom of Sc took the place of one of Ta or Ni or B in a supercell of 116 atoms that repeats every 10.5 Å, and the atoms were relaxed in the fixed cell. Each of five unlike sites was calculated.", "An element's sites are numbered in the order in which the structure lists them.", "The values leave out spin–orbit coupling."], "values": {"replaces": "Ta", "site": ["Ta", "8c", 0.25, 0.25, 0.25], "heat_of_solution_from_its_element_eV": -2.23, "chemical_potential_of_the_replaced_atom_for_that_heat_from_its_element_eV": -1.67, "heat_of_solution_at_saturation_eV": -0.08, "change_of_volume_Å3_per_solute_atom": 1.7}, "structure": {"cell": {"a": 10.493}, "sites": [["Ta", "4a", 0, 0, 0], ["Ta", "8c", 0.25, 0.25, 0.25], ["Ni", "32f", 0.3842, 0.3842, 0.3842], ["Ni", "48h", 0, 0.1717, 0.1717], ["B", "24e", 0.2673, 0, 0]], "relaxed_in": "r²SCAN", "starting_structure": "a calculated one from the Materials Project"}, "ground_state": {"method": "r²SCAN", "program": "dft", "energy_above_hull_meV_per_atom": 0, "magnetic_order": "none"}, "notes_on_the_results": {"notes": ["Its heat of solution on Ta2 is −2.23 eV, counted from hcp Sc (space group P6_3/mmc, ferromagnetic in r²SCAN, unlike the real metal; the moments lower that metal by about 40 meV per Sc atom), so dissolving it gives off heat. That is for the growth of the host that favours the solute most, with a chemical potential, counted from the element at 0 K, of −1.67 eV for Ta, in equilibrium with solid Ta₂Ni₂₁B₆ from the Materials Project and solid Ni₃B from the Materials Project. The heat would be −1.93 eV on Ta1, 0.87 eV on Ni2, 0.91 eV on Ni1 and 2.72 eV on B, in the growth that favours each. So those differences needn't be site preferences. The Sc prefers the site of Ta2 to that of Ni2 by 3.18 eV where the host is grown poorest in Ta, the site of Ta2 to that of Ni2 by 2.92 eV where it is poorest in Ni, and the site of Ta2 to that of Ni2 by 2.97 eV where it is poorest in B. At saturation the heat on Ta2 is −0.08 eV, with chemical potentials, counted from the elements at 0 K, of −1.46 eV for Sc and −0.97 eV for Ta, in equilibrium with solid Sc₃Ni₂₀B₆ from the Materials Project. With little or no cost even then, it may dissolve far beyond the dilute limit, or form a compound that isn't listed.", "With the Sc on Ta2, relaxing moves the nearest atoms: 16 Ni by 0.03 Å outwards. The Sc stays on the site, and as nearest neighbours has 16 Ni at 2.48 to 2.90 Å. By the cell's stress and the host's bulk modulus, each atom of Sc would swell the crystal by 1.7 Å³, or 18% of a mean atom's volume. The Sc has next to no moment.", "On Ta1 the Sc would change the volume by +0.6 Å³, and has 12 Ni at 2.56 Å and 6 B at 2.79 Å. On Ni2 it would change the volume by +9.4 Å³, and has 9 Ni at 2.30 to 2.61 Å and 2 B at 2.31 Å. On Ni1 it would change the volume by +10.1 Å³, and has 3 B at 2.35 Å, 9 Ni at 2.48 to 2.65 Å and 1 Ta at 2.74 Å. On B it would change the volume by +17.1 Å³, and has 8 Ni at 2.31 Å.", "No site between the atoms was calculated. Each cell was relaxed again after the Sc had been pushed 0.3 Å off its place, so that no symmetry could hold it. That gained no more than 0.02 eV. A lower form may still have been missed. Zero-point motion and the entropy of vibrations are left out."]}, "run_times": {"this_property": ["Choice of a supercell, 2 runs: 1 s each on 16 vCPUs (AMD EPYC).", "r²SCAN single point, 13 runs: from 10 s (29 atoms, 8×8×8 k-mesh) to 6.7 min (116 atoms, 128 k-points) on 16 vCPUs, summing to 34 min.", "r²SCAN relaxation in a fixed cell, 15 runs (116 atoms, 3×3×3 k-mesh): from 35 s (3 steps) to 8.0 min (5 steps) on 16 vCPUs, summing to 43 min.", "Together these used 20 vCPU-hours.", "Its runs, timed or not, include those on the perfect crystal, but not any shared ones behind its elements' energies and its competing phases."]}}